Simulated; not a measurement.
{"formula": "Ba3Lu4O9", "space_group": "R3", "property": "Seebeck coefficient against doping and temperature", "of": {"carriers": "electrons"}, "method": {"name": "Boltzmann equation at a constant relaxation time, on r²SCAN's bands with spin–orbit coupling", "program": "The DFT code and BoltzTraP2 26.3.1", "known_error": "In our only tests with gaps over 1 eV in r²SCAN, on three oxides and TiCoSb, whose gaps reach 2.2 eV, it fell short of all 14 measured coefficients, typically by a third. Our checks add no k-points between the lines that a note describes, so a value can occasionally be off by several times what they show, above all where many bands cross near an edge, as in a supercell."}, "notes": ["Each mass is that of one parabolic band with as many electrons and the same conductivity or Seebeck coefficient.", "The values without an axis are for grains of all orientations side by side.", "While one sign of carrier conducts, the coefficient depends on how the relaxation time changes with energy, and not on its length. The second set of values has scattering in proportion to the density of states, which in doped crystals missed measurements by more, nearly always falling short, and sometimes had the wrong sign.", "Doping only moves the Fermi level in the static crystal's bands, which is crude at 10²¹ per cm³. Phonon drag and polarons are left out, and whether the crystal can be so doped or so heated isn't calculated.", "The remaining notes are on the crystal's structure and ground state.", "The gap in r²SCAN is typically 20 to 30% too narrow, by our tests."], "caution": "Some of these results are doubtful; see the notes after them.", "values": {"net_doping_per_cm3": [1e+18, 1e+19, 1e+20, 1e+21], "seebeck_coefficient_microvolt_per_K": {"300 K": [-421, -232, -106, -90], "600 K": [-607, -412, -240, -123], "900 K": [-704, -506, -314, -147]}, "seebeck_coefficient_with_scattering_by_density_of_states_microvolt_per_K": {"300 K": [-364, -175, -33, 77], "600 K": [-506, -310, -129, 14], "900 K": [-596, -399, -205, -35]}, "seebeck_coefficient_by_axis_microvolt_per_K": {"a": {"300 K": [-415, -225, -92, -75], "600 K": [-588, -392, -219, -108], "900 K": [-687, -490, -298, -137]}, "c": {"300 K": [-428, -239, -119, -100], "600 K": [-624, -429, -256, -132], "900 K": [-716, -518, -326, -153]}}, "conductivity_over_relaxation_time_1e18_per_ohm_m_s": {"300 K": [0.048, 0.46, 3.3, 11], "600 K": [0.02, 0.2, 1.7, 8.9], "900 K": [0.011, 0.11, 1.0, 7.1]}, "conductivity_over_relaxation_time_by_axis_1e18_per_ohm_m_s": {"a": {"300 K": [0.037, 0.35, 2.3, 6.5], "600 K": [0.014, 0.14, 1.1, 5.2], "900 K": [0.0068, 0.068, 0.63, 4.1]}, "c": {"300 K": [0.07, 0.68, 5.2, 21], "600 K": [0.032, 0.32, 2.8, 16], "900 K": [0.019, 0.19, 1.8, 13]}}, "fermi_level_above_the_conduction_band_bottom_eV": {"300 K": [-0.06, 0.0, 0.1, 0.2], "600 K": [-0.23, -0.1, 0.02, 0.16], "900 K": [-0.44, -0.26, -0.08, 0.12]}, "conductivity_mass_in_electron_masses": {"300 K": [0.59, 0.61, 0.85, 2.5], "600 K": [1.4, 1.4, 1.7, 3.2], "900 K": [2.6, 2.6, 2.8, 4.0]}, "seebeck_mass_in_electron_masses": {"300 K": [0.57, 0.58, 0.83, 3.2], "600 K": [1.2, 1.2, 1.4, 2.3], "900 K": [1.7, 1.7, 1.8, 2.0]}, "highest_power_factor_over_relaxation_time_1e10_W_per_m_K2_s": {"300 K": 9.2, "600 K": 14, "900 K": 16}, "doping_at_that_power_factor_per_cm3": {"300 K": 1e+21, "600 K": 7e+20, "900 K": 7e+20}, "seebeck_coefficient_at_that_power_factor_microvolt_per_K": {"300 K": -90, "600 K": -138, "900 K": -176}, "with_a_coefficient_of_at_least_100_microvolt_per_K": {"highest_power_factor_over_relaxation_time_1e10_W_per_m_K2_s": {"300 K": 4.2}, "doping_at_that_power_factor_per_cm3": {"300 K": 1e+20}, "seebeck_coefficient_at_that_power_factor_microvolt_per_K": {"300 K": -100}}, "gap_of_these_bands_eV": 3.77}, "structure": {"cell": {"a": 5.999, "c": 24.866}, "sites": [["Ba", "3a", 0, 0, 0], ["Ba", "3a", 0, 0, 0.1617], ["Ba", "3a", 0, 0, 0.5829], ["Lu", "3a", 0, 0, 0.2987], ["Lu", "3a", 0, 0, 0.4233], ["Lu", "3a", 0, 0, 0.7373], ["Lu", "3a", 0, 0, 0.8623], ["O", "9b", 0.0009, 0.5412, 0.5808], ["O", "9b", 0.0137, 0.443, 0.0247], ["O", "9b", 0.1134, 0.7646, 0.4683]], "relaxed_in": "r²SCAN", "starting_structure": "a calculated one from the Materials Project"}, "ground_state": {"method": "r²SCAN", "program": "dft", "energy_above_hull_meV_per_atom": 0, "magnetic_order": "none"}, "notes_on_the_results": {"notes": ["The bands have a gap of 3.77 eV, against a gap of 3.95 eV without spin–orbit coupling.", "Within 0.3 eV of their bottom, the conduction bands have minima at Γ (one valley) and at the zone-boundary point k = (0.5, 0, 0.5) (one valley, 0.20 eV higher). Here k is in the reciprocal axes of the conventional cell. Valleys with a barrier of under 15 meV between them count as one. Where two bands cross, the interpolation can make the crossing look like a valley.", "The sums count the calculated bands' states within 1.2 eV of the band edges, with BoltzTraP2's limit on the Fermi function's argument (fd._FD_XMAX) set to 60. For the second set, our script finds the mean squared velocity at each energy in bins of 0.005 meV, on up to eight randomly shifted k-meshes.", "BoltzTraP2 interpolated the bands from 361 k-points that symmetry leaves distinct, and misses further points near the edges by about 1 meV. The crystal's lattice planes lie up to 8.3 Å apart, so each k-point near a band edge was put on a line of 16 across the zone, at right angles to those planes. As a check, the sums were repeated with lines of half as many, and with a Fourier series that is smoother from one line to the next, each time with other random shifts. That changes the given tables of Seebeck coefficients and conductivities by 1% or less, with a coefficient's size taken as at least 86 μV/K and at most 500.", "The highest power factor is sought among the dopings of 10¹⁷ to 10²¹ per cm³ that give the coefficient the carriers' own sign, and leave the Fermi level within 0.5 eV of the gap. At 300 K it is still rising at one of those limits. At 300 K its coefficient is under 100 μV/K in size, so the carriers' own conduction of heat would leave a poor thermoelectric."]}, "run_times": {"this_property": ["r²SCAN+SOC single point with band energies, 5 runs (16 atoms, 49 k-points): from 28 s (bands at 19 k-points) to 4.0 min (bands at 143 k-points) on 16 vCPUs, summing to 7.6 min.", "BoltzTraP2, band interpolation and Boltzmann transport, 3 runs (16 atoms, 48 bands): from 37 s to 51 s (both of those: 361 irreducible k-points) on 4 vCPUs (AMD EPYC), summing to 2.3 min.", "BoltzTraP2, band interpolation and search for valleys (16 atoms, 48 bands, 81 irreducible k-points): 4 s on 4 vCPUs (AMD EPYC).", "Together these used 2.2 vCPU-hours."]}}